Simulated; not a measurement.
{"formula": "WSe2", "space_group": "P6_3/mmc", "property": "a dopant's or impurity's charge states, levels and formation energy", "of": {"defect": "P on W's site"}, "series": ["Guests on W's site in WSe2 (P6_3/mmc)", "P on W's site in different crystals"], "results": {"r²SCAN+rVV10": {"method": {"name": "r²SCAN+rVV10 supercell at one k-point, searched from several starting structures in PBEsol, corrected for its size, and set against HSE06's band edges, with the energies of the states that are stable or nearly so from a larger supercell of 114 atoms at four k-points", "program": "VASP 6.6.1 for the supercells and the alignment of the band edges, and our DFT code for the host's permittivities, gap in HSE06 and competing phases, with our own scripts for the search, the relaxations and the size correction", "known_error": "As it's run here, 16 levels of single donors were 0.12 eV from measured ones on average, or 39% of their mean depth. It gave no value for 4 more, which may be the harder ones. The tests of the method as it's run here weren't blind: the calculation, and our rules for which values count, were refined after results on those cases had been seen, though nothing was fitted to them. With earlier builds and no larger supercell, a blind test missed our pass mark on 20 donors, whose depths were 0.15 eV from measured ones on average (75% of the mean depth). Formation energies were checked only for 8 interstitial 3d metals in Si, and were 0.43 eV (16%) from measured ones on average, and mostly too low.", "formation_energies": "They are VASP's, all raised by 0.03 eV, which is our DFT code's difference from it on single points at a charge of −1, each with its own elements. That is because VASP's PAW files here are lighter."}, "values": {"host_band_gap_in_HSE06_eV": 1.5, "stable_charges": [0, -1], "further_charges_may_be_stable": true, "transition_levels": [{"charges": "0/-1", "above_valence_band_eV": 0.5, "below_conduction_band_eV": 1.0}], "formation_energy_with_fermi_level_at_valence_band_top_eV": {"+1": 2.74, "0": 2.63, "-1": 3.13}, "formation_energy_with_fermi_level_in_mid_gap_eV": 2.38, "growth_for_these_energies": {"favours_the_defect": "most", "chemical_potentials_from_elements_at_0_K_eV": {"P": -0.17, "W": -1.83}, "in_equilibrium_with": ["solid P₂Se₇ (structure by analogy)", "solid P₂Se₃ (structure by analogy)"]}, "unpaired_electrons": {"0": 1, "-1": 0}, "capture_of_a_carrier": {"check_of_the_relaxation_energy": {"method": "r²SCAN+rVV10 in VASP, on its own structures, corrected for each cell's size", "in_the_first_supercell_at_one_k_point_eV": 0.04, "in_114_atoms_with_four_k_points_eV": 0.06}, "charge_before": 0, "captures": "electron", "zero_phonon_line_eV": 1.0, "relaxation_energy_eV": 0.04, "mean_phonon_energy_meV": null, "huang_rhys_factor": null, "classical_barrier_to_nonradiative_capture_eV": null, "emission_peak_if_radiative_eV": 0.96, "emission_width_at_300_K_eV": 0.11}}, "bader_charges": {"method": "Bader's partition of r²SCAN+rVV10's density in our DFT code, on VASP's structures and spins, in units of e. They are usually much smaller than formal charges.", "by_the_cell's_charge": {"0": {"guest": 0.18, "atom_that_it_replaces": 1.18, "nearest_neighbours": [{"element": "W", "count": 2, "mean_charge": 1.21, "in_the_perfect_crystal": 1.17}, {"element": "Se", "count": 5, "mean_charge": -0.44, "in_the_perfect_crystal": -0.59}]}, "−1": {"guest": 0.17, "atom_that_it_replaces": 1.18, "nearest_neighbours": [{"element": "W", "count": 2, "mean_charge": 1.19, "in_the_perfect_crystal": 1.17}, {"element": "Se", "count": 5, "mean_charge": -0.47, "in_the_perfect_crystal": -0.59}]}, "−2": {"guest": 0.18, "atom_that_it_replaces": 1.18, "nearest_neighbours": [{"element": "W", "count": 2, "mean_charge": 1.18, "in_the_perfect_crystal": 1.17}, {"element": "Se", "count": 4, "mean_charge": -0.53, "in_the_perfect_crystal": -0.59}]}}}, "second_code": {"method": "Our DFT code repeated the stable states in r²SCAN+rVV10 as single points on VASP's structures and spins, with its own PAW files and its own energies of the elements. It then searched each for a lower electronic state, with the spin free and the atoms held. The structures, the band edges, any change in a larger supercell and any hydrogen-like estimate are taken from the first calculation, so those aren't checked.", "levels_above_valence_band": {"(0/−1)": {"VASP_eV": 0.5, "dft_eV": 0.51, "difference_as_percent_of_the_gap": 0.4}}, "formation_energy_from_the_elements_in_mid_gap": {"VASP_eV": 4.01, "dft_eV": 4.04, "difference_as_percent": 0.6}, "search_by_charge": {"0": "It found no state more than 0.05 eV lower.", "−1": "It found no state more than 0.05 eV lower.", "−2": "It found no state more than 0.05 eV lower."}}, "g0w0": {"method": "Our DFT code ran G₀W₀ from r²SCAN, without spin–orbit coupling, on the host's own cell, with a k-mesh of 5×5×2, and on the defect's closed shells, with the supercell's 54 sites and one k-point. A closed shell's quasiparticle gives the level with the atoms held, and our own code corrects that for the cell's size, taking its charge as a point. It also adds the change that treating the layers as dielectric slabs makes to r²SCAN+rVV10's level in that cell. VASP's energy of the relaxation that follows is added where an electron leaves, and subtracted where one arrives. A level that takes several electrons at once is the mean of its steps. These levels weren't converged in the cell's size or checked against measurements, and a d or f level can depend strongly on the functional from which G₀W₀ starts.", "host's_gap_eV": 1.48, "levels": {"(0/−1)": {"r²SCAN+rVV10's_level_as_percent_of_HSE06's_gap": 33, "G₀W₀'s_level_above_its_valence_band_eV": 0.52, "as_percent_of_its_gap": 35, "steps": [{"from_charge": -1, "to_charge": 0, "G₀W₀'s_level_with_the_atoms_held_eV": 0.59, "r²SCAN+rVV10's_relaxation_energy_eV": 0.04, "change_in_a_larger_supercell_eV": -0.11}]}}}}, "HSE06": {"method": {"name": "HSE06 supercell at one k-point, with the atoms relaxed from where r²SCAN+rVV10 left them after a search in PBEsol, and corrected for its size, with r²SCAN+rVV10's changes of energy in a larger supercell of 114 atoms at four k-points", "program": "Our DFT code, after the semilocal runs in VASP 6.6.1, with our own scripts for the search, the relaxations and the size correction", "known_error": "As it's run here, 19 levels of single donors were 0.10 eV from measured ones on average, or 32% of their mean depth. It gave no value for 1 more, which may be the harder ones. The tests of the method as it's run here weren't blind: the calculation, and our rules for which values count, were refined after results on those cases had been seen, though nothing was fitted to them. With an earlier build of VASP, no larger supercell and the atoms held, a blind test missed our pass mark on 20 donors, whose depths were 0.13 eV from measured ones on average (59% of the mean depth)."}, "values": {"host_band_gap_eV": 1.51, "stable_charges": [1, 0, -1], "further_charges_may_be_stable": true, "transition_levels": [{"charges": "+1/0", "above_valence_band_eV": 0.04, "below_conduction_band_eV": 1.47}, {"charges": "0/-1", "above_valence_band_eV": 0.44, "below_conduction_band_eV": 1.08}], "capture_of_a_carrier": {"check_of_the_relaxation_energy": {"method": "r²SCAN+rVV10 in VASP, on its own structures, corrected for each cell's size", "in_the_first_supercell_at_one_k_point_eV": 0.04, "in_114_atoms_with_four_k_points_eV": 0.06}, "charge_before": 0, "captures": "electron", "zero_phonon_line_eV": 1.08, "relaxation_energy_eV": 0.04, "mean_phonon_energy_meV": null, "huang_rhys_factor": null, "classical_barrier_to_nonradiative_capture_eV": null, "emission_peak_if_radiative_eV": 1.03, "emission_width_at_300_K_eV": 0.11}}}, "DD-RSH-CAM": {"method": {"name": "DD-RSH-CAM supercell at one k-point, with the atoms relaxed from where r²SCAN+rVV10 left them after a search in PBEsol, and corrected for its size, with r²SCAN+rVV10's changes of energy in a larger supercell of 114 atoms at four k-points", "program": "Our DFT code, after the semilocal runs in VASP 6.6.1, with our own scripts for the search, the relaxations and the size correction", "known_error": "As it's run here, 20 levels of single donors were 0.15 eV from measured ones on average, or 50% of their mean depth, and mostly too deep. The tests of the method as it's run here weren't blind: the calculation, and our rules for which values count, were refined after results on those cases had been seen, though nothing was fitted to them. With an earlier build of VASP, no larger supercell and the atoms held, a blind test missed our pass mark on 17 donors, whose depths were 0.19 eV from measured ones on average (79% of the mean depth)."}, "values": {"host_band_gap_eV": 1.51, "stable_charges": [1, 0, -1], "further_charges_may_be_stable": true, "transition_levels": [{"charges": "+1/0", "above_valence_band_eV": 0.08, "below_conduction_band_eV": 1.43}, {"charges": "0/-1", "above_valence_band_eV": 0.47, "below_conduction_band_eV": 1.04}], "capture_of_a_carrier": {"check_of_the_relaxation_energy": {"method": "r²SCAN+rVV10 in VASP, on its own structures, corrected for each cell's size", "in_the_first_supercell_at_one_k_point_eV": 0.04, "in_114_atoms_with_four_k_points_eV": 0.06}, "charge_before": 0, "captures": "electron", "zero_phonon_line_eV": 1.04, "relaxation_energy_eV": 0.04, "mean_phonon_energy_meV": null, "huang_rhys_factor": null, "classical_barrier_to_nonradiative_capture_eV": null, "emission_peak_if_radiative_eV": 1.0, "emission_width_at_300_K_eV": 0.11}}}}, "agreement": "The functionals r²SCAN+rVV10, HSE06 and DD-RSH-CAM agree that this defect can turn negative (an acceptor level), but not on whether it can also turn positive (a donor level): in r²SCAN+rVV10 it is stable at a charge of 0 and −1; in HSE06 and DD-RSH-CAM at +1, 0 and −1. A level counts here however deep it is, and needn't dope the crystal. Further charges may be stable in each. Of the levels that can be compared, (0/−1) differs most: r²SCAN+rVV10, HSE06 and DD-RSH-CAM put it 33%, 29% and 31% of the way up their gaps, and differ by 4% of the gap. These results aren't independent: the hybrids start from r²SCAN+rVV10's structures and spins, or from each other's, and try no other charge, and r²SCAN+rVV10 takes HSE06's band edges.", "formation_energy_from_the_elements_in_mid_gap": {"about": "The guest comes from its element at 0 K, and any atom that it replaces returns to its own, so no compound limits their chemical potentials. The Fermi level is in the middle of HSE06's gap, and each method has its own lowest charge there. The elements have r²SCAN's structures and magnetic orders in each method, but for weak moments and moves worth under 0.05 eV, and any change that r²SCAN found in a larger supercell is added in each. Unless it's noted otherwise, the r²SCAN and rev-vdW-DF2 values are VASP's, shifted by our DFT code's difference from it on single points in r²SCAN. The HSE06 value comes from the same code and supercells as its levels, with no dispersion forces. The rev-vdW-DF2 value comes from single points in VASP on r²SCAN's structures and spins, at each charge within 0.5 eV of the lowest in r²SCAN. HSE06's and rev-vdW-DF2's formation energies haven't been checked against measurements. HSE06's value rests on elemental W, and a hybrid is poorly suited to a metal with partly filled d bands.", "r²SCAN+rVV10": {"program": "VASP, shifted towards our DFT code", "charge": -1, "energy_eV": 4.04}, "HSE06": {"program": "our DFT code", "charge": -1, "energy_eV": 4.2, "by_charge_with_fermi_level_at_valence_band_top_eV": {"+1": 4.48, "0": 4.52, "−1": 4.96}}, "rev-vdW-DF2": {"program": "VASP, shifted towards our DFT code", "charge": -1, "energy_eV": 3.75}, "agreement": {"on_the_sign": "they agree", "spread_eV": 0.45, "spread_as_percent_of_the_mean_size": 11}}, "explaining_quantities": {"about": "These are for the first supercell, and the charges that came out stable, except those whose energy is only an estimate. Each functional relaxes from the last one's structure, and stops once it's predicted to gain under 8 meV more (16 in r²SCAN, after its first step), so distances may be a few hundredths of an Å off its own minimum, or still the last one's. One k-point can split bonds that should be equal, by as much as 6% for a soft centre in a narrow gap, and so a splitting of that size doesn't show a real distortion. A guest's move off its site may be false too. Orbitals are Kohn–Sham ones at the supercell's one k-point, which misses the band edges, and count from that functional's own valence-band top with no correction for the cell's charge, so they aren't transition levels. The nearest atoms needn't all be bonded.", "host_band_edges_on_r²SCAN+rVV10's_structure_with_the_mean_potentials_aligned": {"r²SCAN+rVV10": {"valence_band_top_eV": 0.0, "conduction_band_bottom_eV": 1.12}, "HSE06": {"valence_band_top_eV": -0.2, "conduction_band_bottom_eV": 1.3}}, "host_static_permittivity_in_r²SCAN_principal_values": [6.3, 14.6, 14.6], "r²SCAN+rVV10": {"moments_and_shares": "within VASP's atomic spheres", "nearest_atoms_of_the_replaced_atom_Å": {"Se": [2.52, 2.52, 2.53, 2.53, 2.53, 2.53]}, "by_charge": {"0": {"no_atom_moved_in_this_functional": true, "nearest_atoms_Å": {"Se": [2.38, 2.38, 2.42, 2.42, 2.67], "W": [2.7, 2.71]}, "guest_off_its_site_Å": 0.81, "largest_move_of_a_host_atom_Å": 0.47, "the_cell's_moment_μB": 1, "moment_on_the_guest_μB": 0.01, "highest_filled_orbital": {"eV": 0.03, "percent_on_the_guest": 2}, "lowest_empty_orbital": {"eV": 0.32, "percent_on_the_guest": 3}}, "-1": {"nearest_atoms_Å": {"Se": [2.38, 2.39, 2.4, 2.41, 2.69], "W": [2.7, 2.71]}, "guest_off_its_site_Å": 0.81, "largest_move_of_a_host_atom_Å": 0.48, "the_cell's_moment_μB": 0, "highest_filled_orbital": {"eV": 0.44, "percent_on_the_guest": 2}, "lowest_empty_orbital": {"eV": 1.27, "percent_on_the_guest": 7}}, "-2": {"is_settled": false, "no_atom_moved_in_this_functional": true, "nearest_atoms_Å": {"Se": [2.42, 2.43, 2.43, 2.44, 2.99], "W": [2.75, 2.77]}, "guest_off_its_site_Å": 0.71, "largest_move_of_a_host_atom_Å": 0.12, "the_cell's_moment_μB": 1, "moment_on_the_guest_μB": 0.04, "highest_filled_orbital": {"eV": 1.11, "percent_on_the_guest": 5}, "lowest_empty_orbital": {"eV": 1.36, "percent_on_the_guest": 4}}}}, "HSE06": {"moments_and_shares": "Hirshfeld's and Voronoi's, in our DFT code", "nearest_atoms_of_the_replaced_atom_Å": {"Se": [2.52, 2.52, 2.52, 2.52, 2.52, 2.52]}, "by_charge": {"+1": {"nearest_atoms_Å": {"Se": [2.37, 2.38, 2.4, 2.4, 2.72], "W": [2.68, 2.68]}, "guest_off_its_site_Å": 0.83, "largest_move_of_a_host_atom_Å": 0.49, "the_cell's_moment_μB": 2, "moment_on_the_guest_μB": 0.02, "highest_filled_orbital": {"eV": -0.35, "percent_on_the_guest": 1}, "lowest_empty_orbital": {"eV": 0.21, "percent_on_the_guest": 2}}, "0": {"nearest_atoms_Å": {"Se": [2.36, 2.36, 2.4, 2.4, 2.67], "W": [2.7, 2.71]}, "guest_off_its_site_Å": 0.81, "largest_move_of_a_host_atom_Å": 0.46, "the_cell's_moment_μB": 1, "moment_on_the_guest_μB": 0.02, "highest_filled_orbital": {"eV": -0.06, "percent_on_the_guest": 2}, "lowest_empty_orbital": {"eV": 0.66, "percent_on_the_guest": 4}}, "-1": {"nearest_atoms_Å": {"Se": [2.37, 2.38, 2.39, 2.39, 2.68], "W": [2.7, 2.71]}, "guest_off_its_site_Å": 0.81, "largest_move_of_a_host_atom_Å": 0.49, "the_cell's_moment_μB": 0, "highest_filled_orbital": {"eV": 0.42, "percent_on_the_guest": 3}, "lowest_empty_orbital": {"eV": 1.69, "percent_on_the_guest": 7}}, "-2": {"is_settled": false, "nearest_atoms_Å": {"Se": [2.41, 2.42, 2.43, 2.43, 3.01], "W": [2.74, 2.76]}, "guest_off_its_site_Å": 0.71, "largest_move_of_a_host_atom_Å": 0.11, "the_cell's_moment_μB": 1, "moment_on_the_guest_μB": 0.05, "highest_filled_orbital": {"eV": 1.16, "percent_on_the_guest": 7}, "lowest_empty_orbital": {"eV": 1.78, "percent_on_the_guest": 4}}}}, "DD-RSH-CAM": {"moments_and_shares": "Hirshfeld's and Voronoi's, in our DFT code", "nearest_atoms_of_the_replaced_atom_Å": {"Se": [2.52, 2.52, 2.52, 2.52, 2.52, 2.52]}, "by_charge": {"+1": {"nearest_atoms_Å": {"Se": [2.38, 2.38, 2.4, 2.4, 2.72], "W": [2.68, 2.69]}, "guest_off_its_site_Å": 0.82, "largest_move_of_a_host_atom_Å": 0.49, "the_cell's_moment_μB": 2, "moment_on_the_guest_μB": 0.02, "highest_filled_orbital": {"eV": -0.31, "percent_on_the_guest": 2}, "lowest_empty_orbital": {"eV": 0.27, "percent_on_the_guest": 2}}, "0": {"nearest_atoms_Å": {"Se": [2.37, 2.37, 2.41, 2.41, 2.67], "W": [2.71, 2.72]}, "guest_off_its_site_Å": 0.8, "largest_move_of_a_host_atom_Å": 0.46, "the_cell's_moment_μB": 1, "moment_on_the_guest_μB": 0.02, "highest_filled_orbital": {"eV": -0.03, "percent_on_the_guest": 2}, "lowest_empty_orbital": {"eV": 0.7, "percent_on_the_guest": 4}}, "-1": {"nearest_atoms_Å": {"Se": [2.38, 2.38, 2.39, 2.39, 2.68], "W": [2.7, 2.71]}, "guest_off_its_site_Å": 0.81, "largest_move_of_a_host_atom_Å": 0.48, "the_cell's_moment_μB": 0, "highest_filled_orbital": {"eV": 0.43, "percent_on_the_guest": 3}, "lowest_empty_orbital": {"eV": 1.68, "percent_on_the_guest": 7}}, "-2": {"is_settled": false, "nearest_atoms_Å": {"Se": [2.42, 2.42, 2.43, 2.43, 3.0], "W": [2.74, 2.76]}, "guest_off_its_site_Å": 0.71, "largest_move_of_a_host_atom_Å": 0.11, "the_cell's_moment_μB": 1, "moment_on_the_guest_μB": 0.05, "highest_filled_orbital": {"eV": 1.11, "percent_on_the_guest": 7}, "lowest_empty_orbital": {"eV": 1.76, "percent_on_the_guest": 4}}}}}, "structure": {"host": {"relaxed_in": "r²SCAN+rVV10", "relaxed_by": "our DFT code", "cell": {"a": 3.3, "c": 13.151}, "sites": [["W", "2c", "1/3", "2/3", 0.25], ["Se", "4f", "1/3", "2/3", 0.6234]], "starting_structure": "a measured one from the Crystallography Open Database"}, "defect_in_r²SCAN+rVV10": {"supercell_vectors_Å": [[9.9, 0.0, 0.0], [4.95, 8.574, 0.0], [0.0, 0.0, 13.151]], "the_16_nearest_atoms_from_the_guest_by_charge_Å": {"0": [["Se", 1.09, -1.45, -1.54], ["Se", -0.71, 1.67, -1.54], ["Se", -0.75, 1.49, 1.75], ["Se", 0.92, -1.4, 1.74], ["Se", -2.14, -1.24, -1.02], ["W", 1.01, 2.5, 0.18], ["W", 2.68, -0.38, 0.18], ["Se", 2.66, 1.53, -1.49], ["W", -2.35, 2.57, 0.18], ["W", 1.05, -3.33, 0.18], ["Se", -2.49, -1.44, 2.06], ["Se", 2.62, 1.51, 1.87], ["W", -4.05, -0.41, 0.32], ["W", -2.37, -3.31, 0.32], ["Se", -3.96, 1.48, -1.41], ["Se", -0.7, -4.18, -1.41]], "-1": [["Se", 1.07, -1.45, -1.57], ["Se", -0.72, 1.66, -1.57], ["Se", 0.91, -1.41, 1.72], ["Se", -0.76, 1.49, 1.73], ["Se", -2.14, -1.24, -1.06], ["W", 0.97, 2.51, 0.15], ["W", 2.67, -0.42, 0.15], ["Se", 2.63, 1.52, -1.51], ["W", -2.36, 2.54, 0.15], ["W", 1.02, -3.31, 0.15], ["Se", 2.6, 1.5, 1.83], ["Se", -2.49, -1.44, 2.05], ["W", -2.37, -3.3, 0.28], ["W", -4.04, -0.41, 0.27], ["Se", -3.98, 1.48, -1.45], ["Se", -0.71, -4.19, -1.45]], "-2, not settled": [["Se", 1.11, -1.39, -1.65], ["Se", -0.64, 1.66, -1.65], ["Se", 1.08, -1.38, 1.69], ["Se", -0.65, 1.62, 1.7], ["W", 1.03, 2.55, 0.04], ["W", 2.74, -0.39, 0.04], ["Se", -2.23, -1.3, -1.51], ["Se", -2.3, -1.34, 1.72], ["W", -2.27, 2.59, 0.04], ["W", 1.1, -3.27, 0.04], ["Se", 2.69, 1.55, -1.62], ["Se", 2.68, 1.55, 1.7], ["W", -3.96, -0.39, 0.06], ["W", -2.3, -3.25, 0.07], ["Se", -3.89, 1.54, -1.59], ["Se", -0.61, -4.16, -1.59]]}}}, "notes": {"on all the methods": ["Charges from +1 to −3 were calculated, in a supercell of 54 atoms whose images lie 9.9 Å apart. There, at one mean-value k-point, away from Γ, VASP relaxed 85 defect structures with PBEsol, and then, with r²SCAN+rVV10, the best at each charge that the defect held. A relaxation stops, often at its first step in the second functional, once it is predicted to gain under 4 meV more in the first or 8 meV in the second (16 after its first step), and that gain is counted. One that runs out of steps may have up to 50 meV left. The size correction (after Kumagai and Oba) uses a static permittivity of 6.4 to 14.6 by axis. That correction takes the crystal as uniform, and served for the search's comparisons of sites, structures and spins in PBEsol and r²SCAN+rVV10, and for relaxation energies. For the formation energies and levels it was then replaced, in each functional and supercell, by a like correction for a Gaussian charge in a stack of dielectric slabs, one for each layer, with 0.7 Å of vacuum between them and the same overall permittivities. That includes a dipole across the nearest gap between layers, whose size was matched to the far atoms' potentials. None of the tests against measurements used the slabs. Of the structures in PBEsol, 52 began from random distortions, at charges of +1, 0, −1, −2 and −3. Where PBEsol left other forms near the best there, the lowest few were relaxed in r²SCAN+rVV10 too. Last, five in PBEsol began from the best structure of a nearby charge. That stage found no clearly lower state that is counted.", "Only the nearest neighbours are listed, so longer bonds may be left out.", "Every value leaves out spin–orbit coupling, which in r²SCAN+rVV10 narrows the host's gap by 0.08 eV (7%).", "The host was relaxed with its symmetry kept. On a coarser k-mesh that both codes took, VASP's gap with the supercell's PAW files differs from our DFT code's in HSE06 by +0.019 eV (+1.3%), and in DD-RSH-CAM by +0.040 eV (+2.7%).", "DD-RSH-CAM's share of exact exchange comes from the electronic permittivity in r²SCAN, and wasn't made self-consistent. Fitted to the screening in the random-phase approximation on r²SCAN's bands, its inverse range is 1.36 Å⁻¹.", "The search can still miss a lower structure. In 91 settled defects of a random sample, twelve further random starting structures at each charge that they held lowered the least energy at some Fermi level by over 0.1 eV in 11, in r²SCAN's first supercell. The median of those falls was 0.4 eV (17% of the gap), and the largest 1.9 eV. Counting unstable charges too, 27 of 424 states fell by over 0.1 eV. This record's values include no such further random structures.", "To scale any error here, 0.1 eV is 6.7% of this crystal's gap in HSE06. The tests and other runs of ours that the methods' notes cite mostly used earlier builds of the programs."], "on r²SCAN+rVV10": ["Aligned by the mean electrostatic potential, HSE06's valence-band top lies 0.20 eV below r²SCAN+rVV10's, and its conduction-band bottom 0.18 eV above r²SCAN+rVV10's, whose gap is 1.12 eV with the supercell's settings. Unless it is said below, a deep level stays put while those edges move, so its depth changes by that edge's shift.", "With r²SCAN+rVV10, VASP also relaxed the states that are stable or nearly so in a larger supercell, of 114 atoms whose images lie 14.4 Å apart, and corrected them likewise. That changed their energies by +0.13 eV at +1, +0.14 eV at 0, +0.02 eV at −1, −0.08 eV at −2 and −0.19 eV at −3. In that cell they and the perfect crystal were last relaxed with four k-points in place of one, which by itself changed their energies by up to 0.05 eV, except that a state with a trapped or a widely spread carrier kept one, and takes that change from a state without it. The results include those changes, while the structures and the relaxation that follows a capture are the first cell's. Any other charge takes the change of the nearest one that was repeated. Counting from the valence-band top, the first cell alone gave (0/−1) at 0.62 eV; (−1/−2) at 1.49 eV. Not all of that is settled. A still larger cell might move (0/−1) by up to as much again, either way.", "No positive state was found to be stable in the gap (though the crossing (+1/0) lies only 0.11 eV inside the valence band).", "At a charge of 0, with one unpaired electron and 74% of the atoms' spin on four W, it has 5 Se at 2.38 to 2.67 Å and 2 W at 2.71 Å, where W had 6 Se at 2.53 Å (of which 1 Se is now 3.53 Å away), and lies 0.8 Å off the site. At a charge of −1, it has 5 Se at 2.38 to 2.69 Å and 2 W at 2.70 Å, where W had 6 Se at 2.53 Å (of which 1 Se is now 3.53 Å away), and lies 0.8 Å off the site. At a charge of −2, with one unpaired electron and 65% of the atoms' spin on two W and one Se, it has 4 Se at 2.43 Å and 2 W at 2.76 Å, where W had 6 Se at 2.53 Å (of which 2 Se are now 2.99 to 3.17 Å away), and lies 0.7 Å off the site.", "At a charge of 0 the defect can capture an electron from the conduction-band bottom, which frees 1.00 eV. The atoms then move, by 1.3 amu^½ Å in mass-weighted distance, and give 0.04 eV to phonons, so the emission peaks at 0.96 eV. They relax too little within the cell for the phonons' energy to be told from noise, but by a classical estimate the band is 0.11 eV wide at half its height at 300 K. As it came, that energy is 22 meV, for a Huang–Rhys factor of 1.8, which is only for information. The two states' parabolas cross 6.0 eV up, which is the classical barrier to capture without light. Any error in HSE06's gap passes into these energies. With so little relaxation the barrier can't be told from noise either. In our tests of an earlier version of this method in GaN, emission peaks were 0.15 to 0.9 eV too low, or 4 to 26% of its gap.", "Each layer's mean position in its plane was held, since in a supercell one defect can make whole layers slide, as it couldn't in a large crystal.", "At a charge of −2 the last electron lies on the host, is repelled by the defect, and is bound by less than the conduction-band bottom moves from r²SCAN to HSE06, so that charge isn't counted. The charge +1 would be stable if its energy weren't taken to move with the valence-band top from r²SCAN to HSE06. In our runs HSE06 gave about two thirds of such defects a positive charge, so any level near that band may be wrong, and +1 may be stable. Whether a charge more negative than −1 is stable isn't known, since that turns on an energy that this method can't give.", "These numbers aren't settled, and are only for information. With the Fermi level at the valence-band top, the formation energy came out at 4.52 eV at a charge of −2 and 6.26 eV at −3. Counted from the valence-band top, the runs put the level (−1/−2) at 1.39 eV.", "At a charge of +1, where it isn't stable, the last carriers may be the band's own, which only so small a cell holds near the defect.", "The chemical potentials rest on energies at 0 K in r²SCAN+rVV10, by our DFT code, of the elements, the host and any competing phases, each relaxed within its symmetry and searched for lower magnetic states in small cells. Those phases were picked from lists of known and predicted crystals by earlier calculations and learned potentials' estimates, so one may have been missed. Unmeasured cells that seem to be only the host with a little of the guest weren't counted.", "The potentials depend on a compound of which our lists have no measured structure. If it isn't really so stable, the defect would usually cost less."], "on HSE06": ["Our DFT code then relaxed the perfect cell and six of the defect's structures in HSE06, on the same lattice but without dispersion forces. The perfect cell's atoms moved by up to 0.01 Å, which gained 0.03 eV, and the defect's structures were given the same moves beforehand. The valence-band top and the gap of 1.51 eV are HSE06's by our DFT code for the crystal's own cell, whose atoms were relaxed likewise, but on a k-mesh and with its symmetry kept. That widened the gap by 0.01 eV.", "The study in r²SCAN doesn't give +1 as a stable charge. In the hybrid, our test of the orbitals doesn't show the last carriers there to be the band's own. They may still lie largely on the host's atoms, so that charge is less sure.", "A charge of −2 isn't counted, since in r²SCAN the last carrier at −2 lies on the host, and is repelled by the defect.", "At each structure's end our DFT code searched for a lower electronic state, with the net spin free. The atoms were held in that search, so it can miss a state that is lower only once they have moved. For the states that count it found none more than 0.03 eV lower.", "With r²SCAN+rVV10, VASP also relaxed the states that are stable or nearly so in a larger supercell, of 114 atoms whose images lie 14.4 Å apart, and corrected them likewise. That changed their energies by +0.13 eV at +1, +0.14 eV at 0, +0.02 eV at −1, −0.08 eV at −2 and −0.19 eV at −3. In that cell they and the perfect crystal were last relaxed with four k-points in place of one, which by itself changed their energies by up to 0.05 eV, except that a state with a trapped or a widely spread carrier kept one, and takes that change from a state without it. HSE06 wasn't run in that cell, and its energies at those charges are given the same changes. A still larger cell might move a level by up to as much again, either way. Any other charge takes the change of the nearest one that was repeated.", "As the Fermi level rises through the gap, the defect's charge seems to go from +1 to 0, then −1, then −2. (+1/0) lies 0.04 eV above the valence-band top and 1.47 eV below the conduction-band bottom. (0/−1) lies 0.44 eV above the valence-band top and 1.08 eV below the conduction-band bottom. (−1/−2) isn't settled, and came out 1.39 eV above the valence-band top and 0.12 eV below the conduction-band bottom.", "Counting from the valence-band top, the study from r²SCAN+rVV10's energies, in HSE06's gap of 1.50 eV on r²SCAN's structure, has (0/−1) at 0.50 eV; (−1/−2) at 1.39 eV. Not all of that study's levels are settled.", "At a charge of +1, with two unpaired electrons and 53% of the atoms' spin on one Se and two W, it has 5 Se at 2.37 to 2.72 Å and 2 W at 2.68 Å, where W had 6 Se at 2.52 Å (of which 1 Se is now 3.45 Å away), and lies 0.8 Å off the site. At a charge of 0, with one unpaired electron and 73% of the atoms' spin on four W, it has 5 Se at 2.36 to 2.67 Å and 2 W at 2.71 Å, where W had 6 Se at 2.52 Å (of which 1 Se is now 3.53 Å away), and lies 0.8 Å off the site. At a charge of −1, it has 5 Se at 2.37 to 2.68 Å and 2 W at 2.70 Å, where W had 6 Se at 2.52 Å (of which 1 Se is now 3.52 Å away), and lies 0.8 Å off the site. At a charge of −2, with one unpaired electron and 58% of the atoms' spin on two W and one Se, it has 4 Se at 2.42 Å and 2 W at 2.75 Å, where W had 6 Se at 2.52 Å (of which 2 Se are now 3.01 to 3.17 Å away), and lies 0.7 Å off the site.", "The defect's own relaxation in HSE06 gained 0.01 eV at +1, 0.01 eV at 0, 0.01 eV at −1, 0.01 eV at −2 and 0.01 eV at −3.", "At a charge of 0 the defect can capture an electron from the conduction-band bottom, which frees 1.08 eV. The atoms then move, by 1.2 amu^½ Å in mass-weighted distance, and give 0.04 eV to phonons, so the emission peaks at 1.03 eV. They relax too little within the cell for the phonons' energy to be told from noise, but by a classical estimate the band is 0.11 eV wide at half its height at 300 K. As it came, that energy is 23 meV, for a Huang–Rhys factor of 1.8, which is only for information. The two states' parabolas cross 6.4 eV up, which is the classical barrier to capture without light. Any error in HSE06's gap passes into these energies. With so little relaxation the barrier can't be told from noise either. This hybrid's light, as it's calculated here, wasn't checked against measurement.", "Each layer's mean position in its plane was held, since in a supercell one defect can make whole layers slide, as it couldn't in a large crystal. That near the conduction-band bottom, and at so high a charge, (−1/−2) may not lie in the gap at all, given the error of the correction for the cell's size.", "The level (+1/0) lies so near the valence-band top that the charge +1 may not be stable.", "The search can miss holes that are trapped on separate anions, and the hybrid was given a further start for them only where its notes say so, on one choice of atoms. So a state with several holes may lie lower than any here, by some tenths of an eV or more, which would move or add levels on the valence band's side."], "on DD-RSH-CAM": ["Our DFT code then relaxed the perfect cell and six of the defect's structures in DD-RSH-CAM, on the same lattice but without dispersion forces. The perfect cell's atoms moved by up to 0.01 Å, which gained 0.02 eV, and the defect's structures were given the same moves beforehand. The valence-band top and the gap of 1.51 eV are DD-RSH-CAM's by our DFT code for the crystal's own cell, whose atoms were relaxed likewise, but on a k-mesh and with its symmetry kept. That widened the gap by 0.01 eV. DD-RSH-CAM's share of exact exchange falls from 100% at short range to 8% at long range, which is the inverse of the crystal's electronic permittivity, and is half way between at 0.4 Å. Where a band edge is made of d levels whose shell isn't full, DD-RSH-CAM's gap can be far too wide: by 1 to 3 eV in the monoxides from MnO to NiO (Liu et al., 2020, J. Phys.: Condens. Matter 32, 015502). In our tests it is 0.7 eV too wide in TiO₂, whose shell is empty, and in LiCoO₂, whose cobalt has no moment, it is 6.5 eV where HSE06 gives 4.2.", "The study in r²SCAN doesn't give +1 as a stable charge. In the hybrid, our test of the orbitals doesn't show the last carriers there to be the band's own. They may still lie largely on the host's atoms, so that charge is less sure.", "A charge of −2 isn't counted, since in r²SCAN the last carrier at −2 lies on the host, and is repelled by the defect.", "At each structure's end our DFT code searched for a lower electronic state, with the net spin free. The atoms were held in that search, so it can miss a state that is lower only once they have moved. For the states that count it found none more than 0.03 eV lower.", "With r²SCAN+rVV10, VASP also relaxed the states that are stable or nearly so in a larger supercell, of 114 atoms whose images lie 14.4 Å apart, and corrected them likewise. That changed their energies by +0.13 eV at +1, +0.14 eV at 0, +0.02 eV at −1, −0.08 eV at −2 and −0.19 eV at −3. In that cell they and the perfect crystal were last relaxed with four k-points in place of one, which by itself changed their energies by up to 0.05 eV, except that a state with a trapped or a widely spread carrier kept one, and takes that change from a state without it. DD-RSH-CAM wasn't run in that cell, and its energies at those charges are given the same changes. A still larger cell might move a level by up to as much again, either way. Any other charge takes the change of the nearest one that was repeated.", "As the Fermi level rises through the gap, the defect's charge seems to go from +1 to 0, then −1, then −2. (+1/0) lies 0.08 eV above the valence-band top and 1.43 eV below the conduction-band bottom. (0/−1) lies 0.47 eV above the valence-band top and 1.04 eV below the conduction-band bottom. (−1/−2) isn't settled, and came out 1.39 eV above the valence-band top and 0.12 eV below the conduction-band bottom.", "Counting from the valence-band top, the study from r²SCAN+rVV10's energies, in HSE06's gap of 1.5 eV, has (0/−1) at 0.50 eV; (−1/−2) at 1.39 eV. That puts (0/−1) 1.00 eV and (−1/−2) 0.11 eV below HSE06's conduction-band bottom. Not all of that study's levels are settled.", "At a charge of +1, with two unpaired electrons and 52% of the atoms' spin on one Se and two W, it has 5 Se at 2.38 to 2.72 Å and 2 W at 2.68 Å, where W had 6 Se at 2.52 Å (of which 1 Se is now 3.45 Å away), and lies 0.8 Å off the site. At a charge of 0, with one unpaired electron and 72% of the atoms' spin on four W, it has 5 Se at 2.37 to 2.67 Å and 2 W at 2.71 Å, where W had 6 Se at 2.52 Å (of which 1 Se is now 3.53 Å away), and lies 0.8 Å off the site. At a charge of −1, it has 5 Se at 2.38 to 2.68 Å and 2 W at 2.70 Å, where W had 6 Se at 2.52 Å (of which 1 Se is now 3.52 Å away), and lies 0.8 Å off the site. At a charge of −2, with one unpaired electron and 59% of the atoms' spin on two W and one Se, it has 4 Se at 2.42 Å and 2 W at 2.75 Å, where W had 6 Se at 2.52 Å (of which 2 Se are now 3.00 to 3.17 Å away), and lies 0.7 Å off the site.", "The defect's own relaxation in DD-RSH-CAM gained 0.01 eV at +1, 0.01 eV at 0, 0.01 eV at −1, 0.01 eV at −2 and 0.01 eV at −3.", "At a charge of 0 the defect can capture an electron from the conduction-band bottom, which frees 1.04 eV. The atoms then move, by 1.2 amu^½ Å in mass-weighted distance, and give 0.04 eV to phonons, so the emission peaks at 1.00 eV. They relax too little within the cell for the phonons' energy to be told from noise, but by a classical estimate the band is 0.11 eV wide at half its height at 300 K. As it came, that energy is 23 meV, for a Huang–Rhys factor of 1.8, which is only for information. The two states' parabolas cross 6.3 eV up, which is the classical barrier to capture without light. Any error in DD-RSH-CAM's gap passes into these energies. With so little relaxation the barrier can't be told from noise either. This hybrid's light, as it's calculated here, wasn't checked against measurement.", "Each layer's mean position in its plane was held, since in a supercell one defect can make whole layers slide, as it couldn't in a large crystal. That near the conduction-band bottom, and at so high a charge, (−1/−2) may not lie in the gap at all, given the error of the correction for the cell's size.", "The level (+1/0) lies so near the valence-band top that the charge +1 may not be stable.", "The search can miss holes that are trapped on separate anions, and the hybrid was given a further start for them only where its notes say so, on one choice of atoms. So a state with several holes may lie lower than any here, by some tenths of an eV or more, which would move or add levels on the valence band's side."]}, "run_times": ["HSE06 single point, with a search for lower states, in our DFT code (54 atoms): 301 s on 8 vCPUs (AMD EPYC).", "HSE06 relaxation, with a search for lower states, in our DFT code, 7 runs (54 atoms): 198 to 2,471 s each on 8 vCPUs (AMD EPYC, Intel Xeon).", "HSE06 band edges of the host in our DFT code (6 atoms): 7 s on 16 vCPUs (AMD EPYC).", "HSE06 relaxation of the host's own cell in our DFT code (6 atoms): 26 s on 8 vCPUs (Intel Xeon).", "HSE06 band edges of the host in our DFT code (6 atoms): 41 s on 8 vCPUs (Intel Xeon).", "DD-RSH-CAM single point, with a search for lower states, in our DFT code (54 atoms): 548 s on 8 vCPUs (AMD EPYC).", "DD-RSH-CAM relaxation, with a search for lower states, in our DFT code, 7 runs (54 atoms): 205 to 1,346 s each on 8 vCPUs (AMD EPYC).", "DD-RSH-CAM band edges of the host in our DFT code (6 atoms): 7 s on 16 vCPUs (AMD EPYC).", "DD-RSH-CAM relaxation of the host's own cell in our DFT code (6 atoms): 17 s on 8 vCPUs (Intel Xeon).", "DD-RSH-CAM band edges of the host in our DFT code (6 atoms): 17 s on 8 vCPUs (AMD EPYC).", "HSE06 single point, with a search for lower states, in our DFT code (54 atoms): 9 s on one H200.", "DD-RSH-CAM single point, with a search for lower states, in our DFT code (54 atoms): 11 s on one H200.", "HSE06 single point of a reference in our DFT code, 2 runs (1 to 4 atoms): 14 to 23 s each on 8 vCPUs (AMD EPYC, Intel Xeon).", "r²SCAN+rVV10 single point, with a search for lower states, in our DFT code, 4 runs (54 atoms): 89 to 267 s each on 8 vCPUs (AMD EPYC, Intel Xeon).", "r²SCAN+rVV10 single point of a reference in our DFT code, 2 runs (1 to 4 atoms): 3 to 10 s each on 8 vCPUs (AMD EPYC, Intel Xeon).", "G₀W₀ of the host in our DFT code (6 atoms): 12 s on 16 vCPUs (AMD EPYC).", "G₀W₀ of a doped supercell in our DFT code (54 atoms): 65 s on 16 vCPUs (AMD EPYC)."]}